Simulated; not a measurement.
{"formula": "Lu2O2Se", "space_group": "P6_3/mmc", "property": "refractive index and optical absorption", "method": {"name": "r²SCAN by independent particles, moved to HSE06's gap, without excitons, local fields, phonons or spin–orbit coupling", "program": "dft", "known_error": "In our tests on 54 crystals with direct gaps over 1.2 eV, it missed the refractive index measured below the gap by 3% on average, while Abbe numbers were about a quarter too high, and absorption near the edge was often only half the measured."}, "notes": ["r²SCAN puts lutetium's filled 4f level too high, so it may form the valence top here or mix into it, where a real crystal's doesn't.", "The onsets share the error of HSE06's gap. In our tests on 150 semiconductors to which it gave 1 to 4 eV, HSE06 missed the measured gap by 0.3 eV on average, and was up to about 1 eV too narrow in ionic ones.", "The remaining notes are on the crystal's structure and ground state.", "The gap in r²SCAN is typically 20 to 30% too narrow, by our tests."], "caution": "Some of these results are doubtful; see the notes after them.", "values": {"refractive_index_at_long_wavelengths": 2.29, "electronic_permittivity": 5.25, "refractive_index_at_589_nm": 2.36, "refractive_index_at_589_nm_by_polarisation": {"across c": 2.35, "along c": 2.39}, "birefringence_at_long_wavelengths": 0.036, "birefringence_at_589_nm": 0.036, "abbe_number": 25, "onset_of_direct_absorption_at_1_per_μm_eV": 3.97, "onset_above_band_gap_eV": 0.99, "onset_of_direct_absorption_at_10_per_μm_eV": 4.95, "direct_absorption_at_589_nm_per_μm": 0, "efficiency_of_an_ideal_solar_cell_0.5_μm_thick_by_direct_absorption_percent": 0.4}, "structure": {"cell": {"a": 3.739, "c": 13.391}, "sites": [["Lu", "4f", "1/3", "2/3", 0.1041], ["O", "4f", "1/3", "2/3", 0.5632], ["Se", "2b", 0, 0, 0.25]], "relaxed_in": "r²SCAN", "starting_structure": "a calculated one from the Alexandria database"}, "ground_state": {"method": "r²SCAN", "program": "dft", "energy_above_hull_meV_per_atom": 0, "magnetic_order": "none"}, "notes_on_the_results": {"notes": ["Every transition is moved up by 0.52 eV, which makes the least direct gap 2.98 eV, as in HSE06. That is also its band gap.", "The transition across r²SCAN's least direct gap, at Γ, is forbidden or nearly so: its Kane energy 2|p|²/m is under 0.01 eV. The first transition at that point whose mean Kane energy is 1 eV or more lies 1.06 eV higher.", "Direct absorption that is under 1 per μm, but can still matter in a thick piece, begins at the least direct gap of 2.98 eV.", "Some polarisation reaches 1 per μm at 3.91 eV, and at 4.08 eV all of them do, a spread of 0.17 eV. By axis, it is first reached at 3.91 eV across c and 4.08 eV along c.", "Up to 10 eV, the mean ε₂, smoothed by 0.1 eV, has a peak of 11 at 6.9 eV.", "Sunlight (AM1.5G) offers 2.0 mA/cm² above the band gap of 2.98 eV, of which a film 500 nm thick on a mirror, with no reflection at its front, absorbs 0.2. With only the radiative loss of a perfect absorber with that gap, a film's efficiency would be 0.4%.", "Spin–orbit coupling, which is left out, narrows the least direct gap by 0.17 eV, and may move the onsets by as much."]}, "run_times": {"this_property": ["HSE06 single point (10 atoms, 72 k-points): 10 s on 16 vCPUs (Intel Xeon).", "r²SCAN single point with independent-particle optics (10 atoms, 192 k-points, 132 bands, k·p interpolation between the k-points): 2.1 min on 4 vCPUs (Intel Xeon).", "r²SCAN single point with independent-particle optics (10 atoms, 192 k-points, 1 k-point for the optics, 36 empty bands): 21 s on 4 vCPUs (Intel Xeon).", "Together these used 12 vCPU-minutes."]}}